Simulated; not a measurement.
{"series": "Wet etching of WO₂(OH)–OWO₂OH, with 6 further water molecules", "what_changes": "the etchant", "about": "These values are gathered from the members' own records, and the series may have further members that aren't given here. A pair of members is compared in the methods that have both. The methods disagree on it if two put it in opposite orders, each by more than any stated margin, and it's otherwise too close to tell if one is within that margin. Signs are counted likewise. A percentage is null where the mean size is within the margin. Agreement between methods doesn't show that they're right.", "quantities": [{"quantity": "the free-energy barrier at 25 °C, in kJ/mol, as the largest rise from the separate reactants, their complex or an intermediate", "methods_and_checks": ["Each cluster is a free molecule, whose name gives the bond that breaks after a dash, or as atoms 1 and 2 of its SMILES, and one step's rate isn't a film's etch rate. The functionals' values are def2-TZVPD single points by PySCF 2.15.1, in SMD water unless another continuum is named, on B3LYP-D4's structures, which a learned potential proposed, and with B3LYP-D4's vibrations. Any CCSD(T) is Psi4 1.11's DLPNO, with MP2's correction to the basis limit and ωB97M-V's solvation. The separate reactants are the cluster alone, and the etchant with its waters, each at 1 mol/L but for water, which is pure. Every method's barrier is along the path whose top is the lowest found by ωB97M-V, though it may start from a minimum beside that path, and every method's highest free energy is on that same path, which needn't be the lowest by the other methods. These calculations missed their check against measurements. ωB97M-V's barriers are 13 kJ/mol (17%) off on average for molecules in water, and order 49 of 53 clearly different pairs rightly, but its differences are about as far off as the measured ones are large. Against films' etch rates it's 27 kJ/mol (30%) off for Si, Ge and their compounds, and 44 (54%) too low for metals' oxides. It orders only 24 of 35 clear pairs of films rightly, and wrongly makes nitride faster than silica in dilute HF, and Ge slower than Si in H₂O₂.", "A metal starts with at most four neighbours here, fewer than it has in many solids, and so may react far more easily than its film. Its levels include its uptake of water, which is taken to be fast, so they aren't like for like with a nonmetal's. It can take up only the case's own few waters, which it shares with any second metal, so it may still have too few.", {"for": ["OH⁻", "H₃O⁺ (hydrolysis)"], "about": "Water's own path also runs in such a bath, so a barrier above water's doesn't mean that this etchant slows the step."}], "members": [{"member": "water", "note": "Hydrolysis.", "ωB97M-V": 52.0, "PBE0-D3(BJ)": 45.6, "r²SCAN-D4": 50.8, "LC-ωPBE-D3(BJ)": 51.1, "ωB97M-V in C-PCM": 65.3}, {"member": "OH⁻", "note": "Hydrolysis.", "ωB97M-V": 36.6, "PBE0-D3(BJ)": 44.3, "r²SCAN-D4": 38.0, "LC-ωPBE-D3(BJ)": 39.0, "ωB97M-V in C-PCM": 35.6}, {"member": "H₃O⁺ (hydrolysis)", "note": "Hydrolysis.", "ωB97M-V": 49.1, "PBE0-D3(BJ)": 50.6, "r²SCAN-D4": 54.4, "LC-ωPBE-D3(BJ)": 52.6, "ωB97M-V in C-PCM": 64.2}, {"member": "HF", "note": "Binding first. Its record lists a doubt.", "ωB97M-V": 62.4, "PBE0-D3(BJ)": 52.2, "r²SCAN-D4": 54.0, "LC-ωPBE-D3(BJ)": 61.7, "ωB97M-V in C-PCM": 72.4}, {"member": "F⁻", "note": "Binding first.", "ωB97M-V": 46.0, "PBE0-D3(BJ)": 40.0, "r²SCAN-D4": 43.5, "LC-ωPBE-D3(BJ)": 42.4, "ωB97M-V in C-PCM": 42.1}, {"member": "HF₂⁻", "note": "Binding first.", "ωB97M-V": 49.1, "PBE0-D3(BJ)": 56.4, "r²SCAN-D4": 53.9, "LC-ωPBE-D3(BJ)": 53.2, "ωB97M-V in C-PCM": 65.9}, {"member": "H₃PO₄", "note": "Binding first. Its record lists a doubt.", "ωB97M-V": 39.2, "PBE0-D3(BJ)": 37.3, "r²SCAN-D4": 39.1, "LC-ωPBE-D3(BJ)": 38.7, "ωB97M-V in C-PCM": 65.1}], "agreement": {"margin": 4.0, "all methods": {"on_each_member's_sign": {"agree": 7, "disagree": 0}, "on_each_pair's_order": {"agree": 6, "disagree": 4, "too_close_to_tell": 11}}, "PBE0-D3(BJ) against ωB97M-V": {"on_each_member's_sign": {"agree": 7, "disagree": 0}, "on_each_pair's_order": {"agree": 10, "disagree": 2, "too_close_to_tell": 9}, "mean_difference": -1.14, "mean_absolute_difference_as_percent_of_the_mean_size": 12.3, "mean_absolute_difference_in_changes_between_members_as_percent_of_their_mean_size": 83.5}, "r²SCAN-D4 against ωB97M-V": {"on_each_member's_sign": {"agree": 7, "disagree": 0}, "on_each_pair's_order": {"agree": 12, "disagree": 0, "too_close_to_tell": 9}, "mean_difference": -0.1, "mean_absolute_difference_as_percent_of_the_mean_size": 7.1, "mean_absolute_difference_in_changes_between_members_as_percent_of_their_mean_size": 54.9}, "LC-ωPBE-D3(BJ) against ωB97M-V": {"on_each_member's_sign": {"agree": 7, "disagree": 0}, "on_each_pair's_order": {"agree": 13, "disagree": 0, "too_close_to_tell": 8}, "mean_difference": 0.614, "mean_absolute_difference_as_percent_of_the_mean_size": 4.7, "mean_absolute_difference_in_changes_between_members_as_percent_of_their_mean_size": 33.0}, "ωB97M-V in C-PCM against ωB97M-V": {"on_each_member's_sign": {"agree": 7, "disagree": 0}, "on_each_pair's_order": {"agree": 11, "disagree": 1, "too_close_to_tell": 9}, "mean_difference": 10.9, "mean_absolute_difference_as_percent_of_the_mean_size": 25.7, "mean_absolute_difference_in_changes_between_members_as_percent_of_their_mean_size": 122.6}}}, {"quantity": "the path's highest free energy above the separate reactants at 25 °C, in kJ/mol", "methods_and_checks": ["Each cluster is a free molecule, whose name gives the bond that breaks after a dash, or as atoms 1 and 2 of its SMILES, and one step's rate isn't a film's etch rate. The functionals' values are def2-TZVPD single points by PySCF 2.15.1, in SMD water unless another continuum is named, on B3LYP-D4's structures, which a learned potential proposed, and with B3LYP-D4's vibrations. Any CCSD(T) is Psi4 1.11's DLPNO, with MP2's correction to the basis limit and ωB97M-V's solvation. The separate reactants are the cluster alone, and the etchant with its waters, each at 1 mol/L but for water, which is pure. Every method's barrier is along the path whose top is the lowest found by ωB97M-V, though it may start from a minimum beside that path, and every method's highest free energy is on that same path, which needn't be the lowest by the other methods. These calculations missed their check against measurements. ωB97M-V's barriers are 13 kJ/mol (17%) off on average for molecules in water, and order 49 of 53 clearly different pairs rightly, but its differences are about as far off as the measured ones are large. Against films' etch rates it's 27 kJ/mol (30%) off for Si, Ge and their compounds, and 44 (54%) too low for metals' oxides. It orders only 24 of 35 clear pairs of films rightly, and wrongly makes nitride faster than silica in dilute HF, and Ge slower than Si in H₂O₂.", "A metal starts with at most four neighbours here, fewer than it has in many solids, and so may react far more easily than its film. Its levels include its uptake of water, which is taken to be fast, so they aren't like for like with a nonmetal's. It can take up only the case's own few waters, which it shares with any second metal, so it may still have too few.", {"for": ["OH⁻", "H₃O⁺ (hydrolysis)"], "about": "Water's own path also runs in such a bath, so a barrier above water's doesn't mean that this etchant slows the step."}], "members": [{"member": "water", "ωB97M-V": -23.2, "PBE0-D3(BJ)": -13.6, "r²SCAN-D4": -31.9, "LC-ωPBE-D3(BJ)": -27.7, "ωB97M-V in C-PCM": -51.8}, {"member": "OH⁻", "ωB97M-V": -83.4, "PBE0-D3(BJ)": -74.4, "r²SCAN-D4": -88.9, "LC-ωPBE-D3(BJ)": -80.7, "ωB97M-V in C-PCM": -132.0}, {"member": "H₃O⁺ (hydrolysis)", "ωB97M-V": 0.7, "PBE0-D3(BJ)": 20.6, "r²SCAN-D4": 0.2, "LC-ωPBE-D3(BJ)": 3.3, "ωB97M-V in C-PCM": -23.7}, {"member": "HF", "ωB97M-V": -28.8, "PBE0-D3(BJ)": -12.2, "r²SCAN-D4": -35.4, "LC-ωPBE-D3(BJ)": -26.8, "ωB97M-V in C-PCM": -59.0}, {"member": "F⁻", "ωB97M-V": -36.3, "PBE0-D3(BJ)": -28.8, "r²SCAN-D4": -50.0, "LC-ωPBE-D3(BJ)": -37.6, "ωB97M-V in C-PCM": -93.3}, {"member": "HF₂⁻", "ωB97M-V": -53.5, "PBE0-D3(BJ)": -32.3, "r²SCAN-D4": -56.1, "LC-ωPBE-D3(BJ)": -57.5, "ωB97M-V in C-PCM": -98.5}, {"member": "H₃PO₄", "ωB97M-V": -22.0, "PBE0-D3(BJ)": -3.3, "r²SCAN-D4": -21.7, "LC-ωPBE-D3(BJ)": -27.5, "ωB97M-V in C-PCM": -44.2}], "agreement": {"margin": 4.0, "all methods": {"on_each_member's_sign": {"agree": 5, "disagree": 1, "too_close_to_tell": 1}, "on_each_pair's_order": {"agree": 17, "disagree": 0, "too_close_to_tell": 4}}, "PBE0-D3(BJ) against ωB97M-V": {"on_each_member's_sign": {"agree": 5, "disagree": 0, "too_close_to_tell": 2}, "on_each_pair's_order": {"agree": 18, "disagree": 0, "too_close_to_tell": 3}, "mean_difference": 14.6, "mean_absolute_difference_as_percent_of_the_mean_size": 41.3, "mean_absolute_difference_in_changes_between_members_as_percent_of_their_mean_size": 21.9}, "r²SCAN-D4 against ωB97M-V": {"on_each_member's_sign": {"agree": 6, "disagree": 0, "too_close_to_tell": 1}, "on_each_pair's_order": {"agree": 19, "disagree": 0, "too_close_to_tell": 2}, "mean_difference": -5.33, "mean_absolute_difference_as_percent_of_the_mean_size": 15.3, "mean_absolute_difference_in_changes_between_members_as_percent_of_their_mean_size": 19.0}, "LC-ωPBE-D3(BJ) against ωB97M-V": {"on_each_member's_sign": {"agree": 6, "disagree": 0, "too_close_to_tell": 1}, "on_each_pair's_order": {"agree": 18, "disagree": 0, "too_close_to_tell": 3}, "mean_difference": -1.14, "mean_absolute_difference_as_percent_of_the_mean_size": 9.1, "mean_absolute_difference_in_changes_between_members_as_percent_of_their_mean_size": 13.6}, "ωB97M-V in C-PCM against ωB97M-V": {"on_each_member's_sign": {"agree": 6, "disagree": 0, "too_close_to_tell": 1}, "on_each_pair's_order": {"agree": 20, "disagree": 0, "too_close_to_tell": 1}, "mean_difference": -36.6, "mean_absolute_difference_as_percent_of_the_mean_size": 103.3, "mean_absolute_difference_in_changes_between_members_as_percent_of_their_mean_size": 51.5}}}, {"quantity": "the free energy of the whole reaction with the neutral reagent, between separate molecules with no explicit water at 25 °C, in kJ/mol", "methods_and_checks": ["Each cluster is a free molecule, whose name gives the bond that breaks after a dash, or as atoms 1 and 2 of its SMILES, and one step's rate isn't a film's etch rate. The functionals' values are def2-TZVPD single points by PySCF 2.15.1, in SMD water unless another continuum is named, on B3LYP-D4's structures, which a learned potential proposed, and with B3LYP-D4's vibrations. Any CCSD(T) is Psi4 1.11's DLPNO, with MP2's correction to the basis limit and ωB97M-V's solvation. The separate reactants are the cluster alone, and the etchant with its waters, each at 1 mol/L but for water, which is pure.", "Against eight measured equilibria, ωB97M-V's net reactions are 28 kJ/mol (109%) too favourable for the four in which HF replaces a borate's OH, and 6 (47%) off on average for the rest.", {"for": ["HF"], "about": "Against the NBS tables (Wagman et al., J. Phys. Chem. Ref. Data 11, Suppl. 2, 1982), ωB97M-V in SMD hydrates a lone HF 14 kJ/mol (43%) too weakly, and a water 4 kJ/mol (16%) too strongly, which by itself makes the side with HF too high."}], "members": [{"member": "water", "ωB97M-V": 1.2, "PBE0-D3(BJ)": 3.6, "r²SCAN-D4": 1.2, "LC-ωPBE-D3(BJ)": 4.3, "CCSD(T)": 12.2, "ωB97M-V in C-PCM": -3.8}, {"member": "HF", "ωB97M-V": -12.1, "PBE0-D3(BJ)": -7.8, "r²SCAN-D4": -14.9, "LC-ωPBE-D3(BJ)": -10.4, "CCSD(T)": 1.3, "ωB97M-V in C-PCM": -11.5}, {"member": "H₃PO₄", "ωB97M-V": 14.0, "PBE0-D3(BJ)": 14.7, "r²SCAN-D4": 15.7, "LC-ωPBE-D3(BJ)": 13.2, "CCSD(T)": 20.1, "ωB97M-V in C-PCM": 14.7}], "agreement": {"margin": 4.0, "all methods": {"on_each_member's_sign": {"agree": 1, "disagree": 0, "too_close_to_tell": 2}, "on_each_pair's_order": {"agree": 3, "disagree": 0}}, "PBE0-D3(BJ) against ωB97M-V": {"on_each_member's_sign": {"agree": 2, "disagree": 0, "too_close_to_tell": 1}, "on_each_pair's_order": {"agree": 3, "disagree": 0}, "mean_difference": 2.47, "mean_absolute_difference_as_percent_of_the_mean_size": 27.1, "mean_absolute_difference_in_changes_between_members_as_percent_of_their_mean_size": 13.8}, "r²SCAN-D4 against ωB97M-V": {"on_each_member's_sign": {"agree": 2, "disagree": 0, "too_close_to_tell": 1}, "on_each_pair's_order": {"agree": 3, "disagree": 0}, "mean_difference": -0.367, "mean_absolute_difference_as_percent_of_the_mean_size": 16.5, "mean_absolute_difference_in_changes_between_members_as_percent_of_their_mean_size": 17.2}, "LC-ωPBE-D3(BJ) against ωB97M-V": {"on_each_member's_sign": {"agree": 2, "disagree": 0, "too_close_to_tell": 1}, "on_each_pair's_order": {"agree": 3, "disagree": 0}, "mean_difference": 1.33, "mean_absolute_difference_as_percent_of_the_mean_size": 20.5, "mean_absolute_difference_in_changes_between_members_as_percent_of_their_mean_size": 14.9}, "CCSD(T) against ωB97M-V": {"on_each_member's_sign": {"agree": 1, "disagree": 0, "too_close_to_tell": 2}, "on_each_pair's_order": {"agree": 3, "disagree": 0}, "mean_difference": 10.2, "mean_absolute_difference_as_percent_of_the_mean_size": 111.7, "mean_absolute_difference_in_changes_between_members_as_percent_of_their_mean_size": 28.0}, "ωB97M-V in C-PCM against ωB97M-V": {"on_each_member's_sign": {"agree": 2, "disagree": 0, "too_close_to_tell": 1}, "on_each_pair's_order": {"agree": 3, "disagree": 0}, "mean_difference": -1.23, "mean_absolute_difference_as_percent_of_the_mean_size": 23.1, "mean_absolute_difference_in_changes_between_members_as_percent_of_their_mean_size": 21.8}}}]}